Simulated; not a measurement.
{"formula": "Na3Ba2NpO6", "space_group": "C2/m", "property": "magnetic ground state among collinear orders", "method": {"name": "r²SCAN", "program": "dft", "known_error": "On compounds of Ce, Yb and the actinides in our tests, it told rightly whether a magnet has a net moment or is an antiferromagnet in 29 of 41, and gave moments to 30 of 43 that have no magnetic order."}, "notes": ["The moments are spins alone, and a site's is that within a sphere whose radius is about 0.4 of its atom's shortest bond.", "A label such as O2 counts that element's sites, in the structure's order.", "The values with spin–orbit coupling rest on a further run, with no atom moved and the spins started along c. All the others leave it out. A small change in an actinide's spin doesn't show that the coupling matters little.", "A partly filled 5f shell has several states in r²SCAN, and a calculation can end in one that is up to 0.1 eV per atom above the lowest, with another gap and another ranking of the magnetic orders.", "The moments on neptunium are the spins alone, without the orbital moment, which opposes the spin and is usually as large or larger. The real moments on neptunium, and their order, may be quite different, or they may vanish.", "r²SCAN puts the filled 5f levels of neptunium too high and the empty ones too low, so the real gap may be much wider than r²SCAN's, as it was by 1.5 to 2 eV in our tests of three dioxides.", "With spin–orbit coupling a gap in r²SCAN is usually too narrow, so it needn't be nearer the real one than the gap without."], "caution": "Some of these results are doubtful; see the notes after them.", "structure": {"cell": {"a": 6.387, "b": 11.536, "c": 5.9, "beta": 109.73}, "sites": [["Na", "2a", 0, 0, 0], ["Na", "4g", 0, 0.3703, 0], ["Ba", "4h", 0, 0.1697, 0.5], ["Np", "2d", 0, 0.5, 0.5], ["O", "4i", 0.2752, 0, 0.7109], ["O", "8j", 0.2048, 0.3673, 0.724]], "relaxed_in": "r²SCAN", "starting_structure": "a calculated one from the Alexandria database"}, "values": {"magnetic_order": "ferromagnetic", "kind_of_order_is_decided_in_this_method": false, "net_moment_μB_per_formula_unit": 2.0, "magnetisation_T": 0.11, "site_moments_μB": {"Np": 1.83, "O2": -0.04}, "with_spin_orbit": {"sizes_of_spin_moments_μB": {"Np": 1.69}, "net_spin_moment_μB_per_formula_unit": 1.87}, "without_it_on_the_same_k_points": {"sizes_of_spin_moments_μB": {"Np": 1.83}, "net_spin_moment_μB_per_formula_unit": 2.0}, "list_of_orders": [{"order": "parallel spins", "energy_meV_per_magnetic_atom": 0}, {"order": "spins opposed in all of the Np–Np pairs at 5.90 Å, none at 6.39 Å and none at 6.59 Å", "energy_meV_per_magnetic_atom": 0.1}, {"order": "spins opposed in all of the Np–Np pairs at 5.90 Å, all at 6.39 Å and half at 6.59 Å", "energy_meV_per_magnetic_atom": 0.3}, {"order": "spins opposed in none of the Np–Np pairs at 5.90 Å, all at 6.39 Å and half at 6.59 Å", "energy_meV_per_magnetic_atom": 0.4}]}, "ground_state": {"method": "r²SCAN", "program": "dft", "energy_above_hull_meV_per_atom": 47}, "notes_on_the_results": {"notes": ["By their coarse meshes of k-points, the list's energies can be several meV off.", "The lowest orders that were compared lie within 1 meV per magnetic atom of each other, so in this method the crystal would order only below about 10 K, if at all, unless other pairs of spins couple more strongly.", "The magnetic order is undecided, since the lowest states are too close to rank with confidence. One of them has opposed spins and no net moment, and the values are for another.", "This is the lowest state found from seven collinear starts. The list's distances and energies, per Np, are from rougher runs with fewer k-points, on the structure relaxed from parallel spins. With the full k-points, and relaxed only where that promised a gain, the best other state lies 0.2 meV per Np higher. The gap depends on the order: in r²SCAN and on the same k-points, another state, with opposed spins and no net moment, has a gap that is 0.06 eV wider. The list leaves out further states, from +0.7 up."]}}